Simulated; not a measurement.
{"formula": "Hg2Sn3S8", "space_group": "C2/m", "property": "electric field gradients and quadrupole couplings", "method": {"name": "r²SCAN+rVV10", "program": "dft", "known_error": "These runs use's own PAW data, which differ from the ground state's."}, "notes": ["The gradients are for atoms at rest. Vzz is the tensor's principal value of largest size. A coupling is the size of eQVzz/h, for the isotope's tabulated quadrupole moment Q (Stone, IAEA, INDC(NDS)-0833, 2021). A site's number counts its element's sites in the structure's order.", "Spin–orbit coupling is left out, which can move the gradients at and beside Hg and Sn. In our tests it moved some heavy elements' by next to nothing, and Bi's in Bi₂Se₃ by over half.", "We haven't compared a gradient at Hg with measurement, so the known error doesn't cover it.", "The remaining notes are on the crystal's structure and ground state.", "Without spin–orbit coupling, a narrow gap in r²SCAN+rVV10 of a compound of Sb, Te, Hg or Tl can be too wide as well as too narrow."], "values": {"sites": {"Hg": {"Vzz_1e21_V_per_m2": 48.8, "asymmetry": 0.04, "Vzz_axis": "at 88° to its shortest bond (to S)", "isotope": "201Hg", "quadrupole_coupling_size_MHz": 457, "highest_NQR_line_MHz": 228}, "Sn1": {"Vzz_1e21_V_per_m2": 3.48, "asymmetry": 0.66}, "Sn2": {"Vzz_1e21_V_per_m2": -4.42, "asymmetry": 0.53}, "S1": {"Vzz_1e21_V_per_m2": -3.5, "asymmetry": 0.22, "isotope": "33S", "quadrupole_coupling_size_MHz": 5.87, "highest_NQR_line_MHz": 2.96}, "S2": {"Vzz_1e21_V_per_m2": -8.73, "asymmetry": 0.05, "isotope": "33S", "quadrupole_coupling_size_MHz": 14.7, "highest_NQR_line_MHz": 7.33}, "S3": {"Vzz_1e21_V_per_m2": -9.09, "asymmetry": 0.2, "isotope": "33S", "quadrupole_coupling_size_MHz": 15.3, "highest_NQR_line_MHz": 7.68}}}, "structure": {"cell": {"a": 12.997, "b": 7.586, "c": 6.511, "beta": 110.62}, "sites": [["Hg", "4i", 0.3652, 0, 0.9049], ["Sn", "2a", 0, 0, 0], ["Sn", "4h", 0, 0.2539, 0.5], ["S", "4i", 0.1179, 0, 0.7526], ["S", "4i", 0.3713, 0, 0.2889], ["S", "8j", 0.124, 0.2192, 0.2745]], "relaxed_in": "r²SCAN+rVV10", "starting_structure": "a calculated one from the Alexandria database"}, "ground_state": {"method": "r²SCAN+rVV10", "program": "dft", "energy_above_hull_meV_per_atom": 29, "magnetic_order": "none"}, "run_times": {"this_property": ["r²SCAN+rVV10 single point with electric field gradients (13 atoms, 135 k-points): 12 s on 4 vCPUs (AMD EPYC)."]}}